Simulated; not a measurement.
{"formula": "Zr2ON2", "space_group": "P1", "property": "band gap", "method": {"name": "HSE06, without phonons or spin–orbit coupling, but for the values that name the coupling", "program": "dft", "known_error": "In our tests on 150 semiconductors to which it gave 1 to 4 eV, HSE06 missed the measured gap by 0.3 eV on average, and was up to about 1 eV too narrow in ionic ones."}, "notes": ["Coordinates of k are in the reciprocal axes of the conventional cell."], "values": {"band_gap_eV": 2.76, "gap_type": "indirect", "valence_top_at": "zone-boundary point k = (0.5, 0.5, −0.5)", "conduction_bottom_at": "Γ", "least_direct_gap_eV": 2.92, "least_direct_gap_at": "Γ", "band_gap_with_spin_orbit_eV": 2.76}, "structure": {"cell": {"a": 8.761, "b": 8.791, "c": 8.792, "alpha": 109.59, "beta": 109.48, "gamma": 109.22}, "sites": [["Zr", "1a", 0, 0, 0], ["Zr", "1a", 0.0064, 0.5044, 0.5027], ["Zr", "1a", 0.0368, 0.2854, 0.8138], ["Zr", "1a", 0.2151, 0.2425, 0.535], ["Zr", "1a", 0.2419, 0.0328, 0.7836], ["Zr", "1a", 0.2593, 0.5441, 0.2823], ["Zr", "1a", 0.2909, 0.8202, 0.0354], ["Zr", "1a", 0.4684, 0.7853, 0.7483], ["Zr", "1a", 0.4953, 0.5599, 0.0691], ["Zr", "1a", 0.5051, 0.0651, 0.5665], ["Zr", "1a", 0.5304, 0.2753, 0.3072], ["Zr", "1a", 0.7154, 0.7514, 0.5435], ["Zr", "1a", 0.7502, 0.5302, 0.7932], ["Zr", "1a", 0.7606, 0.0516, 0.2936], ["Zr", "1a", 0.7913, 0.3319, 0.0431], ["Zr", "1a", 0.9702, 0.7902, 0.256], ["O", "1a", 0.0163, 0.2624, 0.0598], ["O", "1a", 0.0237, 0.7594, 0.0213], ["O", "1a", 0.2686, 0.4997, 0.5251], ["O", "1a", 0.4834, 0.3163, 0.5491], ["O", "1a", 0.5272, 0.7966, 0.0163], ["O", "1a", 0.5295, 0.0645, 0.8353], ["O", "1a", 0.7661, 0.8088, 0.3312], ["O", "1a", 0.7989, 0.5439, 0.5606], ["N", "1a", 0.027, 0.5778, 0.2982], ["N", "1a", 0.2115, 0.7601, 0.7532], ["N", "1a", 0.2248, 0.9924, 0.5147], ["N", "1a", 0.239, 0.5702, 0.0483], ["N", "1a", 0.28, 0.0764, 0.0576], ["N", "1a", 0.3011, 0.307, 0.821], ["N", "1a", 0.4841, 0.4934, 0.276], ["N", "1a", 0.4897, 0.8053, 0.5173], ["N", "1a", 0.5153, 0.0235, 0.3209], ["N", "1a", 0.7125, 0.5295, 0.0155], ["N", "1a", 0.7174, 0.7687, 0.7971], ["N", "1a", 0.7352, 0.2592, 0.2359], ["N", "1a", 0.7827, 0.2953, 0.7754], ["N", "1a", 0.9771, 0.0006, 0.7359], ["N", "1a", 0.9836, 0.2763, 0.5563], ["N", "1a", 0.9903, 0.0437, 0.25]], "relaxed_in": "r²SCAN", "starting_structure": "a calculated one from the Materials Project"}, "ground_state": {"method": "r²SCAN", "program": "dft", "energy_above_hull_meV_per_atom": 0, "band_gap_eV": 2.06, "magnetic_order": "none"}, "notes_on_the_results": {"notes": ["Spin–orbit coupling doesn't change the gap in r²SCAN on this structure, and so is taken not to change HSE06's."]}, "run_times": {"this_property": ["HSE06 single point with band energies (40 atoms, 3×3×3 k-mesh, bands at 7 k-points): 62 s on 32 vCPUs (AMD EPYC).", "r²SCAN+SOC single point with band energies (40 atoms, 3×3×3 k-mesh, with a search for the band edges over many further k-points): 4.6 min on 16 vCPUs (AMD EPYC).", "Together these used 1.8 vCPU-hours.", "Of these, the runs added for a study of the band edges with spin–orbit coupling (methods run: r²SCAN+SOC) used 74 vCPU-minutes.", "A calculation may also rest on runs that weren't added for it."]}}